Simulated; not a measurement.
{"formula": "Ag2GeO3", "space_group": "P2_12_12_1", "property": "point defect", "of": {"defect": "Nd on Ag's site", "site": ["Ag", "4a", 0.0905, 0.1292, 0.6245]}, "method": {"name": "r²SCAN supercell at one k-point, searched from several starting structures in PBEsol, corrected for its size, and set against HSE06's band edges, with the 4f electrons of Nd held in the core, as many as Nd³⁺ has", "program": "VASP 6.6.1, with our DFT code for the band edges and the permittivity, and pydefect 0.10.1 for the correction", "known_error": "This sort of defect wasn't checked systematically, but donors' levels deeper than 0.1 eV were 0.4 eV from measured ones on average, and anion vacancies' 0.6 eV; any level at which the 4f shell of Nd gains or loses an electron is missing, and so is any charge that needs one; formation energies were 0.5 eV off for Schottky and Frenkel pairs, nearly all in halides, and a like calculation of neutral oxygen vacancies was 0.8 eV off."}, "notes": ["The 4f electrons of Nd are held in the core, so any band edge, level or trapping that they would bring is left out.", "Only the nearest neighbours are listed, so longer bonds may be left out.", "The remaining notes are on the crystal's structure and ground state.", "r²SCAN puts Cu's and Ag's filled d levels too high, so such a compound's gap is typically 0.8 to 1.5 eV too narrow, and can close."], "caution": "Some of these results are doubtful; see the notes after them.", "values": {"host_band_gap_eV": 1.31, "stable_charges": [2, 1], "further_charges_may_be_stable": true, "transition_levels": [{"charges": "+2/+1", "above_valence_band_eV": null, "below_conduction_band_eV": null}], "formation_energy_with_fermi_level_at_valence_band_top_eV": {"+2": 0.66, "+1": null}, "formation_energy_with_fermi_level_in_mid_gap_eV": 1.97, "growth_for_these_energies": {"chemical_potentials_from_elements_at_0_K_eV": {"Nd": -9.21, "Ag": -0.06}, "in_equilibrium_with": ["the phases into which the crystal would decompose, in its place", "solid GeO₂ from the Materials Project", "solid Ag₅GeO₄ from the Materials Project", "solid Nd₂Ge₂O₇ (structure by analogy)"]}}, "structure": {"cell": {"a": 4.655, "b": 6.985, "c": 10.569}, "sites": [["Ag", "4a", 0.0174, 0.1039, 0.2729], ["Ag", "4a", 0.0905, 0.1292, 0.6245], ["Ge", "4a", 0.019, 0.6319, 0.5646], ["O", "4a", 0.1516, 0.9154, 0.959], ["O", "4a", 0.1945, 0.6436, 0.7107], ["O", "4a", 0.2279, 0.3282, 0.9404]], "relaxed_in": "r²SCAN", "starting_structure": "a calculated one from the Materials Project"}, "ground_state": {"method": "r²SCAN", "program": "our DFT code", "energy_above_hull_meV_per_atom": 15, "magnetic_order": "none"}, "notes_on_the_results": {"notes": ["Charges from +2 to 0 were calculated, in a supercell of 96 atoms whose images lie 11.6 Å apart. There, at one mean-value k-point, away from Γ, VASP relaxed nine defect structures with PBEsol, and then, with r²SCAN, the best at each charge that the defect held. A relaxation stops, often at its first step in the second functional, once it is predicted to gain under 4 meV more in the first or 8 meV in the second, and that gain is counted. One that runs out of steps may have up to 50 meV left. The size correction (after Kumagai and Oba) uses a static permittivity of 9.2 to 9.7 by axis, from our DFT code's perturbation theory with r²SCAN. That functional gives this crystal a direct gap of only 0.51 eV, so the permittivity is a rough one, from a coarse k-mesh that avoids the points of high symmetry. Of two sites it is on the one that is lowest at a charge of +2, by 0.36 eV in PBEsol. Its other charges were started only there, and on another site its levels may differ.", "Aligned by the mean electrostatic potential, HSE06's valence-band top lies 0.71 eV below r²SCAN's, and its conduction-band bottom 0.19 eV above r²SCAN's, whose gap is 0.41 eV with the supercell's settings. Unless it is said below, a deep level stays put while those edges move, so its depth changes by that edge's shift.", "The level (+2/+1) isn't settled: at a charge of +1, no state was found that holds its electron, but with a calculated band mass of 0.55 free-electron masses that would be bound too tightly for a hydrogen-like model. It isn't known whether the defect can turn negative.", "At a charge of +2, it has 5 O at 2.25 to 2.44 Å, where Ag had 3 O at 2.14 to 2.46 Å, and lies 0.8 Å off the site.", "By these energies the crystal can't form from O₂ at 1000 K and 1 bar (−1.10 eV for O), so, of the growths that its competing phases allow, the one that needs the least of that gas is taken, whether or not it is the best. These energies put the crystal 15 meV per atom above its competing phases of other formulas, which is within the functional's error, so it is taken as level with them, which narrows the chemical potentials' range or fixes them.", "These further numbers aren't settled. With a calculated band mass of 0.55 free-electron masses, a hydrogen-like model would bind the electron at a charge of +1 by roughly 0.34 eV, though it doesn't hold for so tight an orbit.", "Whether a charge more negative than +1 is stable isn't known, since that turns on an energy that this method can't give.", "These numbers aren't settled, and are only for information. With the Fermi level at the valence-band top, the formation energy came out at 1.72 eV or less at a charge of +1 and 2.95 eV or less at 0. A bound isn't a run's energy, but that of the next charge with a weakly bound carrier added."]}, "run_times": {"this_property": ["Our DFT code, r²SCAN single point (24 atoms, 36 k-points): 24 s on 4 vCPUs (AMD EPYC).", "Our DFT code, HSE06 single point with band energies (24 atoms, 64 k-points, bands at 1 k-point): 2.7 min on 32 vCPUs (AMD EPYC).", "Our DFT code, r²SCAN single point with band energies (24 atoms, 64 k-points, bands at 4 k-points): 1.7 min on 4 vCPUs (Intel Xeon).", "Our DFT code, r²SCAN DFPT permittivity and Born charges with their ground state (24 atoms, 30 k-points): 5.7 min on 16 vCPUs (AMD EPYC).", "Our DFT code, r²SCAN DFPT Γ-point phonons with their ground state (24 atoms, 30 k-points): 79 min on 16 vCPUs (AMD EPYC).", "pydefect, finite-size charge corrections, 5 runs: 2 s each on 4 vCPUs (AMD EPYC), summing to 10 s.", "Its runs, timed or not, include those on the perfect crystal, and any on an element, but not those behind its hull of competing phases."]}}